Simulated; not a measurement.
{"formula": "C18H16ClNO", "space_group": "P2_1", "property": "electric field gradients and quadrupole couplings", "method": {"name": "r²SCAN+rVV10", "program": "dft", "known_error": "In our tests on 74 crystals, 83 quadrupole couplings of various elements lay typically 10% from the measured ones, and within 25% four times in five, though small ones can be far off."}, "notes": ["The gradients are for atoms at rest. Vzz is the tensor's principal value of largest size. A coupling is the size of eQVzz/h, for the isotope's tabulated quadrupole moment Q (Stone, IAEA, INDC(NDS)-0833, 2021). A site's number counts its element's sites in the structure's order.", "Our tests had no ²H, and no ¹⁴N in a molecule. Where water or a CH₃, NH₃ or NH₄ group turns, a measured coupling is an average, and can be far smaller.", "The remaining notes are on the crystal's structure and ground state.", "In a crystal of molecules, the gap in r²SCAN+rVV10 was typically 35 to 45% narrower than by G₀W₀ in our tests."], "caution": "Some of these results are doubtful; see the notes after them.", "values": {"sites": {"C1": {"Vzz_1e21_V_per_m2": 2.73, "asymmetry": 0.53}, "C2": {"Vzz_1e21_V_per_m2": 2.52, "asymmetry": 0.53}, "C3": {"Vzz_1e21_V_per_m2": 1.27, "asymmetry": 0.83}, "C4": {"Vzz_1e21_V_per_m2": 2.66, "asymmetry": 0.35}, "C5": {"Vzz_1e21_V_per_m2": 3.91, "asymmetry": 0.28}, "C6": {"Vzz_1e21_V_per_m2": 2.88, "asymmetry": 0.26}, "C7": {"Vzz_1e21_V_per_m2": 2.84, "asymmetry": 0.13}, "C8": {"Vzz_1e21_V_per_m2": 2.76, "asymmetry": 0.18}, "C9": {"Vzz_1e21_V_per_m2": 0.81, "asymmetry": 0.68}, "C10": {"Vzz_1e21_V_per_m2": -2.39, "asymmetry": 0.33}, "C11": {"Vzz_1e21_V_per_m2": 3.1, "asymmetry": 0.14}, "C12": {"Vzz_1e21_V_per_m2": 2.89, "asymmetry": 0.2}, "C13": {"Vzz_1e21_V_per_m2": 2.79, "asymmetry": 0.13}, "C14": {"Vzz_1e21_V_per_m2": 2.95, "asymmetry": 0.09}, "C15": {"Vzz_1e21_V_per_m2": 2.69, "asymmetry": 0.12}, "C16": {"Vzz_1e21_V_per_m2": -3.52, "asymmetry": 0.77}, "C17": {"Vzz_1e21_V_per_m2": 2.27, "asymmetry": 0.2}, "C18": {"Vzz_1e21_V_per_m2": 2.32, "asymmetry": 0.24}, "H1": {"Vzz_1e21_V_per_m2": 2.78, "asymmetry": 0.08, "isotope": "2H", "quadrupole_coupling_size_MHz": 0.192, "highest_NQR_line_MHz": 0.148}, "H2": {"Vzz_1e21_V_per_m2": 2.82, "asymmetry": 0.02, "isotope": "2H", "quadrupole_coupling_size_MHz": 0.195, "highest_NQR_line_MHz": 0.147}, "H3": {"Vzz_1e21_V_per_m2": 2.62, "asymmetry": 0.05, "isotope": "2H", "quadrupole_coupling_size_MHz": 0.181, "highest_NQR_line_MHz": 0.138}, "H4": {"Vzz_1e21_V_per_m2": 2.83, "asymmetry": 0.06, "isotope": "2H", "quadrupole_coupling_size_MHz": 0.196, "highest_NQR_line_MHz": 0.15}, "H5": {"Vzz_1e21_V_per_m2": 2.63, "asymmetry": 0.01, "isotope": "2H", "quadrupole_coupling_size_MHz": 0.182, "highest_NQR_line_MHz": 0.137}, "H6": {"Vzz_1e21_V_per_m2": 2.66, "asymmetry": 0.05, "isotope": "2H", "quadrupole_coupling_size_MHz": 0.184, "highest_NQR_line_MHz": 0.14}, "H7": {"Vzz_1e21_V_per_m2": 2.91, "asymmetry": 0.06, "isotope": "2H", "quadrupole_coupling_size_MHz": 0.201, "highest_NQR_line_MHz": 0.154}, "H8": {"Vzz_1e21_V_per_m2": 2.83, "asymmetry": 0.07, "isotope": "2H", "quadrupole_coupling_size_MHz": 0.196, "highest_NQR_line_MHz": 0.15}, "H9": {"Vzz_1e21_V_per_m2": 2.69, "asymmetry": 0.03, "isotope": "2H", "quadrupole_coupling_size_MHz": 0.186, "highest_NQR_line_MHz": 0.14}, "H10": {"Vzz_1e21_V_per_m2": 2.71, "asymmetry": 0.04, "isotope": "2H", "quadrupole_coupling_size_MHz": 0.187, "highest_NQR_line_MHz": 0.142}, "H11": {"Vzz_1e21_V_per_m2": 2.89, "asymmetry": 0.06, "isotope": "2H", "quadrupole_coupling_size_MHz": 0.2, "highest_NQR_line_MHz": 0.152}, "H12": {"Vzz_1e21_V_per_m2": 2.9, "asymmetry": 0.06, "isotope": "2H", "quadrupole_coupling_size_MHz": 0.2, "highest_NQR_line_MHz": 0.153}, "H13": {"Vzz_1e21_V_per_m2": 2.93, "asymmetry": 0.06, "isotope": "2H", "quadrupole_coupling_size_MHz": 0.202, "highest_NQR_line_MHz": 0.155}, "H14": {"Vzz_1e21_V_per_m2": 2.83, "asymmetry": 0.07, "isotope": "2H", "quadrupole_coupling_size_MHz": 0.196, "highest_NQR_line_MHz": 0.15}, "H15": {"Vzz_1e21_V_per_m2": 2.89, "asymmetry": 0.06, "isotope": "2H", "quadrupole_coupling_size_MHz": 0.199, "highest_NQR_line_MHz": 0.153}, "H16": {"Vzz_1e21_V_per_m2": 2.83, "asymmetry": 0.08, "isotope": "2H", "quadrupole_coupling_size_MHz": 0.195, "highest_NQR_line_MHz": 0.15}, "O": {"Vzz_1e21_V_per_m2": -23.3, "asymmetry": 0.86, "isotope": "17O", "quadrupole_coupling_size_MHz": 14.4, "highest_NQR_line_MHz": 3.89}, "N": {"Vzz_1e21_V_per_m2": -13.6, "asymmetry": 0.67, "isotope": "14N", "quadrupole_coupling_size_MHz": 6.73, "highest_NQR_line_MHz": 6.18}, "Cl": {"Vzz_1e21_V_per_m2": 34.9, "asymmetry": 0.09, "Vzz_axis": "towards a neighbouring C", "isotope": "35Cl", "quadrupole_coupling_size_MHz": 69.0, "highest_NQR_line_MHz": 34.6}}}, "structure": {"cell": {"a": 10.597, "b": 5.256, "c": 12.791, "beta": 88.6}, "sites": [["C", "2a", 0.0112, 0, 0.2124], ["C", "2a", 0.0522, 0.0175, 0.1129], ["C", "2a", 0.0642, 0.8597, 0.6701], ["C", "2a", 0.1009, 0.6396, 0.745], ["C", "2a", 0.1135, 0.7687, 0.5632], ["C", "2a", 0.1644, 0.8912, 0.069], ["C", "2a", 0.2151, 0.6739, 0.1156], ["C", "2a", 0.2234, 0.9853, 0.9775], ["C", "2a", 0.2432, 0.8743, 0.5341], ["C", "2a", 0.3084, 0.5586, 0.6698], ["C", "2a", 0.3232, 0.5591, 0.0745], ["C", "2a", 0.331, 0.8683, 0.936], ["C", "2a", 0.3412, 0.759, 0.6025], ["C", "2a", 0.3819, 0.6561, 0.9845], ["C", "2a", 0.3982, 0.4428, 0.7312], ["C", "2a", 0.446, 0.2287, 0.3373], ["C", "2a", 0.4658, 0.8437, 0.5995], ["C", "2a", 0.4775, 0.0269, 0.2716], ["H", "2a", -0.001, 0.6395, 0.9403], ["H", "2a", 0.0381, 0.3822, 0.3295], ["H", "2a", 0.046, 0.7967, 0.5012], ["H", "2a", 0.0633, 0.8898, 0.2691], ["H", "2a", 0.1064, 0.0403, 0.6926], ["H", "2a", 0.1586, 0.7072, 0.8088], ["H", "2a", 0.168, 0.5916, 0.1836], ["H", "2a", 0.1842, 0.1516, 0.9397], ["H", "2a", 0.2428, 0.0816, 0.5412], ["H", "2a", 0.2669, 0.8301, 0.4522], ["H", "2a", 0.3604, 0.3908, 0.1119], ["H", "2a", 0.3759, 0.9403, 0.8648], ["H", "2a", 0.3695, 0.2866, 0.7817], ["H", "2a", 0.4066, 0.9369, 0.2244], ["H", "2a", 0.4657, 0.5651, 0.952], ["H", "2a", 0.4937, 0.9997, 0.5485], ["O", "2a", 0.1253, 0.4953, 0.5769], ["N", "2a", 0.1806, 0.4681, 0.6777], ["Cl", "2a", 0.2914, 0.3395, 0.3416]], "relaxed_in": "r²SCAN+rVV10", "starting_structure": "a measured one from the Crystallography Open Database"}, "ground_state": {"method": "r²SCAN+rVV10", "program": "dft", "energy_above_hull_meV_per_atom": 269, "magnetic_order": "none"}, "notes_on_the_results": {"notes": ["Among the atoms of Cl, Vzz lies along 2 different directions.", "By Löwdin's projections, Cl's p orbital along the axis of Vzz holds 1.28 electrons, and the two across it 1.94 each on average. These counts move charge from anions to cations, so they compare only between sites with like neighbours, and to about 0.03 electron. In our tests such counts followed large changes of a gradient, but not always those of about 10%.", "Where the asymmetry is near 1, Vzz's sign and axis say little."]}, "run_times": {"this_property": ["r²SCAN+rVV10 single point with electric field gradients (74 atoms, 60 k-points): 31 s on 16 vCPUs (AMD EPYC).", "r²SCAN+rVV10 single point (74 atoms, 60 k-points): 59 s on 16 vCPUs (AMD EPYC).", "Together these used 24 vCPU-minutes."]}}